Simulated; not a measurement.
{"formula": "BaYSn3", "space_group": "Cmcm", "property": "Mössbauer parameters", "of": {"nucleus": "119Sn"}, "method": {"name": "r²SCAN", "program": "dft", "known_error": "In our tests its isomer shifts missed 27 measured ones by 0.12 mm/s on average, and its splittings were typically a quarter off, and too large for tin(II)."}, "notes": ["The parameters are for atoms at rest. Velocities are for the γ ray of 23.87 keV. The splitting has the sign of eQVzz, for the excited level's tabulated quadrupole moment Q of −132 mb (Stone, IAEA, INDC(NDS)-0833, 2021). A site's number counts its element's sites in the structure's order.", "The isomer shift is against CaSnO₃ or SnO₂, from the density at the nucleus by a straight line that is fitted to the measured shifts of 27 sites. How well it ranks similar crystals hasn't been tested.", "Spin–orbit coupling is left out, which can move the gradients at and beside Sn. In our tests it moved some heavy elements' by next to nothing, and Bi's in Bi₂Se₃ by over half.", "Where the asymmetry is near 1, the signs and Vzz's axis say little."], "structure": {"cell": {"a": 4.795, "b": 30.399, "c": 4.487}, "sites": [["Ba", "4c", 0, 0.0787, 0.25], ["Y", "4c", 0, 0.7972, 0.25], ["Sn", "4c", 0, 0.3674, 0.25], ["Sn", "4c", 0, 0.4723, 0.25], ["Sn", "4c", 0, 0.6957, 0.25]], "relaxed_in": "r²SCAN", "starting_structure": "a calculated one from the Alexandria database"}, "values": {"sites": {"Sn1": {"isomer_shift_mm_per_s": 2.19, "quadrupole_splitting_mm_per_s": 2.17, "Vzz_1e21_V_per_m2": -26.1, "asymmetry": 0.13, "Vzz_axis": "along a"}, "Sn2": {"isomer_shift_mm_per_s": 2.28, "quadrupole_splitting_mm_per_s": -1.26, "Vzz_1e21_V_per_m2": 13.7, "asymmetry": 0.81, "Vzz_axis": "along b"}, "Sn3": {"isomer_shift_mm_per_s": 1.93, "quadrupole_splitting_mm_per_s": 1.13, "Vzz_1e21_V_per_m2": -13.4, "asymmetry": 0.33, "Vzz_axis": "along a"}}, "mean_isomer_shift_mm_per_s": 2.13}, "ground_state": {"method": "r²SCAN", "program": "dft", "energy_above_hull_meV_per_atom": 86, "magnetic_order": "none"}, "notes_on_the_results": {"notes": ["By Löwdin's projections, Sn1's valence shell holds 1.42 s and 2.83 p electrons, of which the p orbital along the axis of Vzz holds 1.19 electrons, and the two across it 0.82 each on average; Sn2's valence shell holds 1.42 s and 2.74 p electrons, of which the p orbital along the axis of Vzz holds 0.80 electrons, and the two across it 0.97 each on average; Sn3's valence shell holds 1.40 s and 3.05 p electrons, of which the p orbital along the axis of Vzz holds 1.19 electrons, and the two across it 0.93 each on average. These counts move charge from anions to cations, so they compare only between sites with like neighbours, and to about 0.03 electron. In our tests such counts followed large changes of a gradient, but not always those of about 10%. In a few test crystals an s electron was worth about +3.6 mm/s of shift, and a p electron −0.4."]}, "run_times": {"this_property": ["r²SCAN single point with electric field gradients, 2 runs (10 atoms): 26 s (630 k-points) and 41 s (1,248 k-points) on 16 vCPUs (Intel Xeon).", "r²SCAN single point (10 atoms, 288 k-points): 91 s on 4 vCPUs (Intel Xeon).", "Together these used 24 vCPU-minutes."]}}